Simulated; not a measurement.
{"formula": "SrTiN2", "space_group": "P4/nmm", "property": "band gap under pressure", "method": {"name": "r²SCAN, from cells of slightly less and more volume with the shape and atoms relaxed, at 0 K", "program": "dft", "known_error": "In our tests of r²SCAN on nine mostly stiff crystals without moments, the gap's dE/d ln V was on average 1.0 eV from the measured one and its dE/dP 7 meV per GPa, though a soft crystal's error per GPa can be many times that."}, "notes": ["The remaining notes are on the crystal's structure and ground state.", "The gap in r²SCAN is typically 20 to 30% too narrow, by our tests."], "caution": "Some of these results are doubtful; see the notes after them.", "structure": {"origin_choice": 2, "cell": {"a": 3.879, "c": 7.706}, "sites": [["Sr", "2c", 0.25, 0.25, 0.3382], ["Ti", "2c", 0.25, 0.25, 0.9132], ["N", "2a", 0.75, 0.25, 0], ["N", "2c", 0.25, 0.25, 0.6765]], "relaxed_in": "r²SCAN", "starting_structure": "a calculated one from the Materials Project"}, "values": {"gap_slope_with_pressure_meV_per_GPa": -7.3, "gap_slope_with_log_volume_eV": 0.94, "least_direct_gap_slope_with_log_volume_eV": 0.94, "hydrostatic_bulk_modulus_GPa": 129}, "ground_state": {"method": "r²SCAN", "program": "dft", "energy_above_hull_meV_per_atom": 0, "band_gap_eV": 1.18, "magnetic_order": "none"}, "notes_on_the_results": {"notes": ["With 2% less and more volume (steps of 0.02 in ln V), and the shape and atoms relaxed, the pressure changes by +2.70 and −2.46 GPa, which is a bulk modulus of 129 GPa. Each 1% of volume changes a by 0.26% and c by 0.48%.", "The r²SCAN gap changes by −21 meV when squeezed and by +17 meV when stretched, so dE/d ln V is 0.94 eV and dE/dP is −7.3 meV per GPa.", "The gap stays direct, so the least direct gap has nearly the same slope.", "A slope of under 1 eV in the volume is within the method's error, so even its sign is unsure."]}, "run_times": {"this_property": ["r²SCAN relaxation in a fixed cell, 5 runs (8 atoms, 384 k-points): from 17 s (3 steps) to 35 s (6 steps) on 4 vCPUs (AMD EPYC), summing to 2.2 min.", "r²SCAN single point with band energies, 3 runs (8 atoms): from 4 s (64 k-points, bands at 26 k-points) to 6 s (72 k-points, bands at 43 k-points) on 4 vCPUs (AMD EPYC), summing to 16 s.", "Together these used 9.8 vCPU-minutes."]}}